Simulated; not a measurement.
{"formula": "BiAs2S4", "space_group": "P1", "property": "infrared spectrum", "method": {"name": "r²SCAN+rVV10, from the harmonic vibrations at Γ and the Born charges, with the response to a field in r²SCAN", "program": "dft", "known_error": "In our tests of r²SCAN on 200 measured infrared and Raman lines of 41 crystals, half of the frequencies were within 1.6% and nine in ten within 7%, soft ones worst, but no intensity was compared with a measurement."}, "notes": ["By symmetry, the optical modes are 39A, seen in both Raman and infrared spectra.", "Only a few kinds of bond are examined in naming a mode's motion, so it may also stretch others.", "The lines are at their harmonic, transverse frequencies. Stability away from Γ wasn't calculated. Intensities are areas, averaged over directions and for a mole of the formula as it's written. A relative one has the largest as 100. Only the main shares of the kinetic energy are given.", "r²SCAN can greatly overstate the polar distortion of a salt of Pb or Bi, and the frequencies and the static permittivity may then be well off.", "The values leave out spin–orbit coupling.", "The remaining notes are on the crystal's structure and ground state.", "Without spin–orbit coupling, the gap in r²SCAN+rVV10 of a compound of Pb, Bi or Po can be far wider than the real one, as it is in PbTe and Bi₂Te₃.", "With spin–orbit coupling a gap in r²SCAN+rVV10 is usually too narrow, so it needn't be nearer the real one than the gap without."], "caution": "Some of these results are doubtful; see the notes after them.", "values": {"infrared_active_lines": 39, "strongest_line_cm-1": 249, "its_intensity_km_per_mol": 325, "total_intensity_km_per_mol": 3288, "highest_polar_longitudinal_frequency_cm-1": 397, "lines": [{"frequency_cm-1": 33, "symmetry": "A", "relative_intensity": 8, "raman_active": true, "kinetic_energy": "Bi 74%"}, {"frequency_cm-1": 51, "symmetry": "A", "relative_intensity": 6, "raman_active": true, "kinetic_energy": "As 63%, S 24%"}, {"frequency_cm-1": 56, "symmetry": "A", "relative_intensity": 23, "raman_active": true, "kinetic_energy": "As 56%, Bi 25%, S 19%"}, {"frequency_cm-1": 61, "symmetry": "A", "relative_intensity": 2, "raman_active": true, "kinetic_energy": "As 39%, Bi 38%, S 23%"}, {"frequency_cm-1": 61, "symmetry": "A", "relative_intensity": 19, "raman_active": true, "kinetic_energy": "Bi 63%, As 20%, S 17%"}, {"frequency_cm-1": 68, "symmetry": "A", "relative_intensity": 4, "raman_active": true, "kinetic_energy": "Bi 44%, As 36%, S 20%"}, {"frequency_cm-1": 70, "symmetry": "A", "relative_intensity": 4, "raman_active": true, "kinetic_energy": "Bi 53%, S 25%, As 22%"}, {"frequency_cm-1": 80, "symmetry": "A", "relative_intensity": 19, "raman_active": true, "kinetic_energy": "Bi 54%, As 24%, S 22%"}, {"frequency_cm-1": 87, "symmetry": "A", "relative_intensity": 11, "raman_active": true, "kinetic_energy": "S 63%, As 30%"}, {"frequency_cm-1": 98, "symmetry": "A", "relative_intensity": 40, "raman_active": true, "kinetic_energy": "S 57%, As 26%, Bi 17%"}, {"frequency_cm-1": 106, "symmetry": "A", "relative_intensity": 19, "raman_active": true, "kinetic_energy": "As 47%, S 37%, Bi 16%"}, {"frequency_cm-1": 117, "symmetry": "A", "relative_intensity": 2, "raman_active": true, "kinetic_energy": "S 57%, As 39%"}, {"frequency_cm-1": 119, "symmetry": "A", "relative_intensity": 3, "raman_active": true, "kinetic_energy": "S 50%, As 46%"}, {"frequency_cm-1": 121, "symmetry": "A", "relative_intensity": 30, "raman_active": true, "kinetic_energy": "S 54%, As 42%"}, {"frequency_cm-1": 125, "symmetry": "A", "relative_intensity": 28, "raman_active": true, "kinetic_energy": "S 76%, As 19%", "motion": "bends As₃S₅ groups"}, {"frequency_cm-1": 137, "symmetry": "A", "relative_intensity": 26, "raman_active": true, "kinetic_energy": "S 57%, As 38%", "motion": "bends As₃S₅ groups"}, {"frequency_cm-1": 144, "symmetry": "A", "relative_intensity": 2, "raman_active": true, "kinetic_energy": "S 49%, As 47%", "motion": "bends As₃S₅ groups"}, {"frequency_cm-1": 147, "symmetry": "A", "relative_intensity": 7, "raman_active": true, "kinetic_energy": "S 64%, As 33%"}, {"frequency_cm-1": 159, "symmetry": "A", "relative_intensity": 4, "raman_active": true, "kinetic_energy": "S 73%, As 26%", "motion": "bends As₃S₅ groups"}, {"frequency_cm-1": 169, "symmetry": "A", "relative_intensity": 15, "raman_active": true, "kinetic_energy": "As 60%, S 38%", "motion": "bends As₃S₅ groups"}, {"frequency_cm-1": 184, "symmetry": "A", "relative_intensity": 85, "raman_active": true, "kinetic_energy": "S 80%, As 16%", "motion": "stretches Bi–S"}, {"frequency_cm-1": 203, "symmetry": "A", "relative_intensity": 38, "raman_active": true, "kinetic_energy": "S 85%", "motion": "bends As₃S₅ groups"}, {"frequency_cm-1": 208, "symmetry": "A", "relative_intensity": 55, "raman_active": true, "kinetic_energy": "S 82%, As 15%", "motion": "stretches Bi–S"}, {"frequency_cm-1": 214, "symmetry": "A", "relative_intensity": 31, "raman_active": true, "kinetic_energy": "S 89%", "motion": "bends As₃S₅ groups"}, {"frequency_cm-1": 224, "symmetry": "A", "relative_intensity": 21, "raman_active": true, "kinetic_energy": "S 60%, As 38%"}, {"frequency_cm-1": 229, "symmetry": "A", "relative_intensity": 27, "raman_active": true, "kinetic_energy": "S 88%", "motion": "stretches Bi–S"}, {"frequency_cm-1": 236, "symmetry": "A", "relative_intensity": 45, "raman_active": true, "kinetic_energy": "As 52%, S 47%"}, {"frequency_cm-1": 249, "symmetry": "A", "relative_intensity": 100, "raman_active": true, "kinetic_energy": "S 86%", "motion": "stretches Bi–S"}, {"frequency_cm-1": 262, "symmetry": "A", "relative_intensity": 10, "raman_active": true, "kinetic_energy": "S 88%", "motion": "stretches Bi–S"}, {"frequency_cm-1": 275, "symmetry": "A", "relative_intensity": 21, "raman_active": true, "kinetic_energy": "S 80%, As 19%", "motion": "stretches As–S"}, {"frequency_cm-1": 281, "symmetry": "A", "relative_intensity": 45, "raman_active": true, "kinetic_energy": "S 83%", "motion": "stretches Bi–S"}, {"frequency_cm-1": 305, "symmetry": "A", "relative_intensity": 23, "raman_active": true, "kinetic_energy": "S 88%", "motion": "stretches Bi–S"}, {"frequency_cm-1": 312, "symmetry": "A", "relative_intensity": 69, "raman_active": true, "kinetic_energy": "S 71%, As 28%", "motion": "stretches As–S antisymmetrically"}, {"frequency_cm-1": 325, "symmetry": "A", "relative_intensity": 41, "raman_active": true, "kinetic_energy": "S 76%, As 23%", "motion": "stretches As–S antisymmetrically"}, {"frequency_cm-1": 343, "symmetry": "A", "relative_intensity": 43, "raman_active": true, "kinetic_energy": "S 80%, As 20%", "motion": "stretches As–S"}, {"frequency_cm-1": 349, "symmetry": "A", "relative_intensity": 18, "raman_active": true, "kinetic_energy": "S 73%, As 27%", "motion": "stretches As–S"}, {"frequency_cm-1": 371, "symmetry": "A", "relative_intensity": 15, "raman_active": true, "kinetic_energy": "S 78%, As 22%", "motion": "stretches As–S"}, {"frequency_cm-1": 373, "symmetry": "A", "relative_intensity": 19, "raman_active": true, "kinetic_energy": "S 77%, As 23%", "motion": "stretches As–S"}, {"frequency_cm-1": 390, "symmetry": "A", "relative_intensity": 34, "raman_active": true, "kinetic_energy": "S 74%, As 26%", "motion": "stretches As–S"}]}, "structure": {"cell": {"a": 7.033, "b": 7.358, "c": 7.817, "alpha": 98.87, "beta": 109.88, "gamma": 108.39}, "sites": [["Bi", "1a", 0, 0, 0], ["Bi", "1a", 0.2053, 0.4585, 0.7309], ["As", "1a", 0.1472, 0.7736, 0.4078], ["As", "1a", 0.626, 0.3143, 0.3332], ["As", "1a", 0.6443, 0.2437, 0.8476], ["As", "1a", 0.6498, 0.6596, 0.4596], ["S", "1a", 0.2532, 0.7986, 0.1764], ["S", "1a", 0.3595, 0.2219, 0.5792], ["S", "1a", 0.3915, 0.2979, 0.0425], ["S", "1a", 0.5547, 0.9369, 0.8821], ["S", "1a", 0.8205, 0.8031, 0.2839], ["S", "1a", 0.863, 0.1572, 0.693], ["S", "1a", 0.9212, 0.6924, 0.7318], ["S", "1a", 0.9773, 0.4051, 0.3378]], "relaxed_in": "r²SCAN+rVV10", "starting_structure": "a calculated one from the Alexandria database"}, "ground_state": {"method": "r²SCAN+rVV10", "program": "dft", "energy_above_hull_meV_per_atom": 90, "magnetic_order": "none"}, "notes_on_the_results": {"notes": ["The second strongest line, at 184 cm⁻¹, is 85% as strong as the strongest, so a small error could make them change places.", "The Born charges, as means over directions and each element's atoms, are 4.69 for Bi, 2.23 for As and −2.29 for S. A line's dipole needn't follow from the mean Born charges, since their principal values run from 3.31 to 6.84 for Bi, from 0.38 to 4.98 for As and from −4.54 to −0.72 for S."]}, "run_times": {"this_property": ["r²SCAN+rVV10 finite-difference Γ-point phonons with their ground state (14 atoms, 48 k-points): 17 s on one H100 GPU.", "r²SCAN DFPT permittivity and Born charges with their ground state (14 atoms, 48 k-points, further k-points of its own for the field's response): 74 s on 16 vCPUs (AMD EPYC).", "Together these used 20 vCPU-minutes and 17 s of an H100."]}}